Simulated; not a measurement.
{"material": "amorphous SiO₂/largely crystalline HfO₂ with an oxide layer of 75% Zr and 25% Pr", "family": "dipole layers between amorphous silica and largely crystalline hafnia", "design": {"dopant": "Pr", "codopant": "Zr", "share": 75}, "added_cations_1e14_per_cm2": {"Pr": 1.81, "Zr": 5.44}, "method": "Learned potentials made this structure. NEP89 quenched the two films, and PET-MAD relaxed them, and then, with every mass set to 25 u, melted the middle of the stack at 5000 K, held it at 3200 K for 4.5 ps, cooled it to 1400 K in 9 ps and then to 100 K, and relaxed it. r²SCAN in our DFT code at 500 eV (PAW, Γ point, dipole correction) then relaxed it for up to 12 steps, towards 0.12 eV/Å. Atoms tagged 0 stayed where the potentials put them, and those tagged 2 moved as one body. The undoped stacks' and crystalline oxides' values were calculated beforehand in our DFT code, with the same PAW files. A threshold shift is the vacuum step of a blank, which is the same stack with a layer of HfO₂, less this stack's. The learned potential is poor for open 4f shells, so it melted La in place of Pr, and only the DFT relaxation tells the two apart. There Pr is trivalent, with its 4f electrons held in the core, so their levels are left out of the gap.", "check_against_measurements": "This method missed its check: for six elements, differences between mean shifts were 0.32 V off, where 0.25 was allowed and predicting no change gives 0.44. That supports a large change's direction, and not its size. The other quantities are unchecked. No measured shift was compared for Pr. No measured shift was compared for Zr.", "limits": "There is no silicon channel, gate metal or fixed charge, and the layer was put at the interface by hand. The potentials have no explicit long-range electrostatics. PET-MAD's energies favour large dipoles more than r²SCAN's do, so it probably exaggerates differences between layers. The slab's free faces can set its gap. The melt's height is fixed by an assumed volume for each oxide, which the added thickness mostly repeats.", "note": "This is one small glass. Its step scatters from glass to glass by 0.6 to 1.2 V, depending on the layer, so only the mean of many is a prediction. A state's shares are as our DFT code divides it among the atoms, and another division would give other shares.", "caution": "Some of these results are doubtful; see the notes after them.", "zero_of_the_shifts": "The blank only adds HfO₂ to HfO₂, which should shift nothing, yet its vacuum step lies 0.26 ± 0.05 V from that of the stack with no layer, for an unknown cause. So the zero of these shifts is unsure by about that much, and those from the blank were mostly more negative than the measured ones.", "threshold_shift_of_all_cells_V": {"mean": -0.261, "standard_error": 0.068, "cells": 128, "mean_from_the_stack_with_no_layer": 0.004}, "r2SCAN": {"vacuum_step_hafnia_less_silica_eV": -0.874, "slab_gap_eV": 3.57, "highest_filled_state_shares": {"Si": 0.02, "O": 0.94, "Hf": 0.02, "Zr": 0.01, "Pr": 0.02}, "lowest_empty_state_shares": {"Si": 0.01, "O": 0.36, "Hf": 0.02, "Zr": 0.6, "Pr": 0.0}, "threshold_shift_V": -1.208, "largest_force_left_eV_per_angstrom": 0.806, "dopants": {"Pr": {"effective_coordination_number": 5.75, "oxygen_bond_angstrom": 2.399, "share_of_its_oxygens_on_Si": 0.69, "share_of_its_oxygens_on_Hf": 0.23}, "Zr": {"effective_coordination_number": 4.97, "oxygen_bond_angstrom": 2.062, "share_of_its_oxygens_on_Si": 0.41, "share_of_its_oxygens_on_Hf": 0.45}}, "Si_O_Si_bridges": 42, "oxygens_on_one_Si": 12, "O_O_bonds": 0}, "structure_from_the_learned_potentials": {"cell_angstrom": [10.5, 10.5, 29.0], "elements": "Si Si Si O O Si O Si O O O O O Si O Si O Si O O O Si O O Si O O O O O Si Si Si O Si Si O Si O O O O Si O Si O O O O O Si Si O O O Si Si O O O Si O O Si O O O O O O O O Hf O O O Hf O O O O O O O O O O O Hf Hf O O O O Hf O Hf Hf Hf Hf Hf O O O O Hf O Hf O Hf Hf O O O O Hf O O Hf O Hf Hf Hf O O Hf Hf O Hf Hf O O O O Hf O O O O O O O O O O Zr O Pr O O O Zr O O O Zr O O Zr O Pr Zr Zr O O O O", "tags": "10000010011110101010001000001111110011000001101000111111111011110110100012221221221222211111122111212121121212221121112221122111221221211122122111111111111111111111111", "positions_angstrom": [[6.117, 6.409, 11.148], [4.351, 6.326, 8.779], [2.448, 8.462, 7.93], [2.838, 4.144, 6.09], [7.627, 9.33, 5.233], [5.653, 1.527, 7.68], [5.186, 0.697, 8.998], [7.677, 0.293, 5.927], [6.146, 0.677, 6.36], [10.265, 4.463, 12.755], [6.354, 7.837, 11.932], [4.587, 6.264, 10.453], [2.745, 6.515, 17.871], [7.079, 5.138, 6.033], [8.078, 9.849, 11.673], [1.261, 4.443, 6.34], [2.225, 4.199, 10.137], [0.442, 7.311, 6.281], [3.688, 10.22, 11.008], [1.574, 8.473, 6.547], [0.241, 3.421, 5.539], [9.214, 2.897, 5.855], [8.048, 3.153, 11.83], [8.537, 1.519, 5.196], [8.112, 7.9, 5.863], [5.745, 7.101, 8.621], [7.882, 7.853, 7.484], [10.353, 6.924, 7.732], [10.199, 3.544, 10.292], [0.224, 10.42, 11.009], [0.087, 7.493, 9.246], [9.241, 10.02, 10.51], [5.767, 4.956, 13.855], [0.305, 6.086, 10.032], [7.291, 6.694, 8.473], [4.309, 4.074, 6.769], [8.74, 7.826, 13.245], [7.487, 8.692, 12.73], [3.362, 9.729, 8.278], [4.557, 2.524, 7.081], [8.149, 4.062, 5.471], [8.451, 0.153, 7.345], [8.473, 1.536, 8.213], [9.446, 8.536, 9.798], [3.685, 0.287, 9.459], [7.405, 5.312, 7.624], [1.456, 8.354, 9.214], [3.285, 7.091, 7.845], [7.002, 2.208, 8.283], [9.685, 7.836, 5.428], [3.355, 10.243, 12.632], [9.625, 3.288, 11.827], [7.444, 6.325, 10.087], [3.782, 8.979, 13.562], [1.988, 2.087, 11.657], [0.875, 0.98, 12.051], [2.887, 2.765, 10.487], [8.813, 0.86, 9.665], [1.77, 10.455, 12.947], [4.376, 4.826, 8.203], [0.412, 4.536, 14.243], [6.214, 5.211, 12.264], [4.422, 2.896, 10.855], [0.748, 4.569, 9.573], [0.984, 4.418, 7.96], [2.739, 1.596, 9.318], [6.813, 9.442, 14.098], [9.368, 2.627, 7.453], [10.147, 1.887, 12.562], [7.318, 6.586, 5.298], [1.026, 5.926, 5.702], [5.529, 4.662, 5.843], [1.389, 9.992, 19.638], [3.859, 6.47, 21.981], [6.346, 1.224, 23.74], [3.859, 9.969, 21.983], [6.544, 3.004, 19.665], [6.388, 6.47, 21.784], [1.141, 6.466, 21.804], [5.227, 6.446, 18.178], [6.345, 4.721, 23.738], [3.547, 1.216, 23.801], [5.147, 9.971, 18.266], [8.786, 8.218, 23.804], [1.101, 4.716, 23.761], [6.346, 8.226, 23.734], [9.115, 2.963, 21.989], [7.889, 10.102, 17.84], [6.582, 10.016, 19.646], [4.072, 8.162, 18.306], [5.258, 8.187, 20.095], [0.024, 4.798, 20.186], [7.742, 1.3, 19.779], [6.388, 9.977, 21.78], [2.398, 6.467, 23.384], [5.237, 1.25, 20.102], [1.417, 6.52, 19.609], [9.259, 4.77, 18.617], [10.233, 1.215, 22.284], [9.268, 1.291, 18.473], [7.639, 9.968, 23.368], [2.51, 4.758, 19.773], [1.142, 9.968, 21.803], [10.432, 3.019, 18.359], [2.717, 2.884, 18.068], [2.397, 2.965, 23.384], [9.476, 1.28, 16.418], [10.23, 4.714, 22.286], [2.476, 10.229, 17.802], [7.639, 6.468, 23.371], [2.398, 9.967, 23.384], [9.115, 9.966, 21.987], [0.002, 8.225, 20.064], [2.552, 8.287, 19.711], [6.39, 2.966, 21.781], [1.456, 2.95, 19.689], [10.444, 9.994, 18.103], [5.239, 2.971, 18.163], [7.638, 2.964, 23.37], [3.546, 8.217, 23.8], [4.977, 4.719, 22.265], [3.944, 4.674, 18.279], [6.59, 6.449, 19.669], [1.143, 2.961, 21.802], [3.861, 2.968, 21.985], [9.169, 8.115, 18.37], [3.97, 1.238, 18.319], [1.919, 1.428, 15.395], [4.976, 8.221, 22.262], [4.978, 1.219, 22.264], [8.018, 6.379, 18.183], [1.102, 8.218, 23.761], [8.785, 4.714, 23.802], [1.365, 8.58, 15.544], [10.231, 8.217, 22.286], [5.242, 4.714, 20.093], [0.013, 1.155, 20.119], [7.19, 1.409, 15.069], [1.102, 1.219, 23.761], [8.788, 1.214, 23.803], [7.788, 4.642, 19.976], [9.116, 6.467, 21.992], [3.545, 4.719, 23.799], [7.743, 8.3, 19.778], [1.925, 3.979, 14.335], [3.421, 2.821, 15.127], [4.88, 3.545, 13.788], [6.07, 2.224, 12.111], [0.596, 6.134, 14.591], [10.493, 6.443, 18.163], [4.97, 6.228, 14.346], [10.086, 7.892, 14.749], [8.887, 8.199, 16.286], [9.894, 9.985, 14.685], [4.415, 1.122, 16.151], [4.88, 9.966, 14.999], [7.042, 4.465, 14.771], [4.288, 0.874, 13.392], [8.097, 3.078, 15.725], [4.295, 8.526, 16.238], [3.016, 6.631, 15.307], [0.989, 10.474, 16.162], [8.226, 10.282, 15.735], [7.975, 3.179, 17.787], [3.794, 4.44, 16.255], [2.555, 1.17, 19.912], [9.853, 3.902, 15.307]]}, "structure_after_r2SCAN": {"cell_angstrom": [10.5, 10.5, 29.0], "elements": "Si Si Si O O Si O Si O O O O O Si O Si O Si O O O Si O O Si O O O O O Si Si Si O Si Si O Si O O O O Si O Si O O O O O Si Si O O O Si Si O O O Si O O Si O O O O O O O O Hf O O O Hf O O O O O O O O O O O Hf Hf O O O O Hf O Hf Hf Hf Hf Hf O O O O Hf O Hf O Hf Hf O O O O Hf O O Hf O Hf Hf Hf O O Hf Hf O Hf Hf O O O O Hf O O O O O O O O O O Zr O Pr O O O Zr O O O Zr O O Zr O Pr Zr Zr O O O O", "tags": "10000010011110101010001000001111110011000001101000111111111011110110100012221221221222211111122111212121121212221121112221122111221221211122122111111111111111111111111", "positions_angstrom": [[6.158, 6.495, 11.074], [4.351, 6.326, 8.779], [2.448, 8.462, 7.93], [2.838, 4.144, 6.09], [7.627, 9.33, 5.233], [5.653, 1.527, 7.68], [5.223, 0.661, 8.964], [7.677, 0.293, 5.927], [6.146, 0.677, 6.36], [10.666, 4.533, 12.836], [6.434, 7.959, 11.767], [4.598, 6.297, 10.448], [3.213, 7.016, 17.46], [7.079, 5.138, 6.033], [8.136, 9.994, 11.529], [1.261, 4.443, 6.34], [2.227, 4.232, 10.104], [0.442, 7.311, 6.281], [3.672, 10.142, 10.848], [1.574, 8.473, 6.547], [0.241, 3.421, 5.539], [9.214, 2.897, 5.855], [8.338, 3.346, 12.612], [8.537, 1.519, 5.196], [8.112, 7.9, 5.863], [5.745, 7.101, 8.621], [7.882, 7.853, 7.484], [10.353, 6.924, 7.732], [10.167, 3.63, 10.411], [0.345, 10.45, 11.0], [0.1, 7.507, 9.238], [9.36, 10.098, 10.455], [5.802, 5.21, 13.686], [0.3, 6.106, 10.028], [7.291, 6.694, 8.473], [4.309, 4.074, 6.769], [8.887, 7.933, 12.944], [7.596, 8.795, 12.539], [3.362, 9.729, 8.278], [4.557, 2.524, 7.081], [8.149, 4.062, 5.471], [8.451, 0.153, 7.345], [8.473, 1.536, 8.213], [9.502, 8.608, 9.754], [3.704, 0.32, 9.383], [7.405, 5.312, 7.624], [1.48, 8.338, 9.218], [3.285, 7.091, 7.845], [7.002, 2.208, 8.283], [9.685, 7.836, 5.428], [3.583, 10.3, 12.458], [9.855, 3.389, 12.034], [7.509, 6.358, 10.05], [4.047, 9.135, 13.457], [2.189, 2.101, 11.56], [1.078, 1.012, 11.998], [2.995, 2.827, 10.354], [8.958, 0.96, 9.638], [2.011, 10.507, 12.878], [4.376, 4.826, 8.203], [0.645, 5.063, 14.286], [6.367, 5.23, 12.093], [4.543, 3.004, 10.599], [0.735, 4.587, 9.583], [0.984, 4.418, 7.96], [2.791, 1.647, 9.202], [7.065, 9.624, 13.892], [9.368, 2.627, 7.453], [10.41, 1.939, 12.57], [7.318, 6.586, 5.298], [1.026, 5.926, 5.702], [5.529, 4.662, 5.843], [1.856, 10.458, 19.095], [4.376, 6.958, 21.412], [6.863, 1.712, 23.171], [4.376, 10.458, 21.414], [7.069, 3.471, 19.1], [6.905, 6.959, 21.214], [1.658, 6.954, 21.235], [5.718, 6.964, 17.719], [6.862, 5.21, 23.168], [4.063, 1.705, 23.232], [5.684, 10.444, 17.67], [9.303, 8.706, 23.234], [1.617, 5.205, 23.191], [6.863, 8.715, 23.164], [9.632, 3.452, 21.42], [8.371, 10.576, 17.361], [7.09, 10.48, 19.105], [4.498, 8.681, 17.888], [5.775, 8.726, 19.567], [0.488, 5.271, 19.527], [8.253, 1.77, 19.28], [6.905, 10.465, 21.21], [2.914, 6.956, 22.815], [5.747, 1.674, 19.561], [1.869, 6.972, 19.063], [9.777, 5.23, 17.826], [10.75, 1.703, 21.715], [9.711, 1.778, 17.908], [8.156, 10.457, 22.799], [2.995, 5.17, 19.22], [1.659, 10.457, 21.234], [10.914, 3.448, 17.735], [3.146, 3.274, 17.349], [2.914, 3.454, 22.814], [9.827, 1.717, 15.795], [10.747, 5.203, 21.717], [3.002, 10.576, 17.372], [8.155, 6.956, 22.802], [2.914, 10.456, 22.815], [9.632, 10.454, 21.418], [0.488, 8.704, 19.493], [3.012, 8.754, 19.309], [6.907, 3.455, 21.212], [1.904, 3.425, 19.094], [10.911, 10.499, 17.543], [5.646, 3.435, 17.701], [8.155, 3.453, 22.801], [4.063, 8.706, 23.231], [5.494, 5.208, 21.695], [4.513, 5.252, 17.836], [7.147, 6.917, 19.117], [1.66, 3.45, 21.232], [4.378, 3.457, 21.416], [9.65, 8.58, 17.837], [4.457, 1.652, 17.869], [2.238, 1.833, 14.905], [5.493, 8.71, 21.693], [5.495, 1.708, 21.695], [8.513, 6.876, 17.6], [1.619, 8.707, 23.192], [9.301, 5.203, 23.232], [1.625, 8.945, 15.215], [10.748, 8.706, 21.717], [5.801, 5.205, 19.572], [0.493, 1.65, 19.547], [7.313, 1.696, 14.735], [1.619, 1.707, 23.192], [9.305, 1.702, 23.233], [8.322, 5.085, 19.266], [9.633, 6.955, 21.422], [4.062, 5.207, 23.23], [8.256, 8.758, 19.257], [2.095, 4.547, 14.701], [3.608, 3.305, 15.227], [4.936, 3.789, 13.633], [6.159, 2.573, 12.048], [0.966, 6.652, 14.048], [10.995, 6.942, 17.544], [5.09, 6.6, 13.78], [10.369, 8.307, 14.272], [9.202, 8.668, 15.806], [10.193, 10.343, 14.141], [4.718, 1.554, 15.757], [5.228, 10.347, 14.736], [7.052, 4.836, 14.678], [4.678, 0.923, 12.945], [8.323, 3.446, 15.165], [4.677, 8.854, 15.871], [3.262, 7.079, 14.97], [1.303, 10.856, 15.606], [8.552, 10.676, 15.27], [8.365, 3.491, 17.221], [4.399, 5.107, 15.879], [3.027, 1.695, 19.375], [9.966, 4.825, 15.423]]}, "notes_on_the_results": {"known_limit": "Where our DFT code holds a lanthanide's 4f shell in the core, it uses pslibrary's PAW files with an added f projector. That projector was set by agreement with VASP, so a repeat in VASP isn't wholly independent. "}, "run_times": ["melt and quench of 2 cells with the learned potential PET-MAD, 64 runs (167 atoms): 2,138 to 7,939 s each on 4 vCPUs (AMD EPYC, Intel Xeon).", "r²SCAN relaxation in our DFT code, 128 runs (167 atoms): 136 to 1,283 s each on 16 vCPUs (AMD EPYC, Intel Xeon).", "HSE06 single point in our DFT code, 4 runs (167 atoms): 531 to 1,352 s each on 16 vCPUs (AMD EPYC, Intel Xeon)."]}